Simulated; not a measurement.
{"formula": "RbSrBiBr6", "space_group": "P-31c", "property": "orbital make-up of the electronic states", "method": {"name": "r²SCAN+rVV10, with Löwdin's projections of the states", "program": "our DFT code", "known_error": "In our tests on 61 crystals, our DFT code and VASP agreed within 0.05 eV on a centre and 1 point on a share nine times in ten, but another choice of orbitals often changes a share by 10 to 60% of itself, and typically moves a centre by 0.1 eV, or by 0.3 for an early metal's d and 0.7 for a metal's p."}, "notes": ["Our DFT code projects the states on free atoms' orbitals, made orthogonal by Löwdin's method, and our own script averages over energy, so counts and shares are approximate.", "A shell's centre is the mean energy of the middle 80% of its filled states, over all its element's atoms, and its marks are the means around their 10% and 90% points. Its count includes its share of the bonds, so a formally empty shell has one too.", "Energies are from the valence-band top, and states are counted down to −17 eV. A shell may have gaps between its marks, so its centre is a mean and needn't be a level. Weight in a distant band can pull a mark far out, and the centre too.", "The shares of the highest filled and the lowest empty state are means over any states that are degenerate with them. Those within 0.3 eV can differ, since a flatter band nearby can outweigh that state.", "The rest of the states lies in shells that aren't named, such as most elements' outer s, or in no orbital, as between the atoms. Most metals' empty p shells aren't projected on, so their neighbours' counts and shares take in part of that weight.", "The empty d shell of Sr is projected on for the shares, and not for the counts.", "The d shell of Sr is wide enough to take in part of the neighbours' states, so its weight in the filled states can be too high.", "These states are calculated without spin–orbit coupling, which would split Bi 6p, Br 4p and Rb 4p.", "The remaining notes are on the crystal's structure and ground state.", "Without spin–orbit coupling, the gap in r²SCAN+rVV10 of a compound of Pb, Bi or Po can be far wider than the real one, as it is in PbTe and Bi₂Te₃.", "With spin–orbit coupling a gap in r²SCAN+rVV10 is usually too narrow, so it needn't be nearer the real one than the gap without."], "structure": {"cell": {"a": 7.692, "c": 13.911}, "sites": [["Rb", "2b", 0, 0, 0], ["Sr", "2c", "1/3", "2/3", 0.25], ["Bi", "2d", "2/3", "1/3", 0.25], ["Br", "12i", 0.0167, 0.38, 0.6294]], "relaxed_in": "r²SCAN+rVV10", "starting_structure": "a calculated one from the Alexandria database"}, "values": {"filled_shells": {"Rb 4p": {"electrons_per_atom": 6.0, "centre_eV": -8.99, "lower_mark_eV": -9.1, "upper_mark_eV": -8.9}, "Bi 6s": {"electrons_per_atom": 2.0, "centre_eV": -9.03, "lower_mark_eV": -12.3, "upper_mark_eV": -2.5}, "Bi 6p": {"electrons_per_atom": 2.0, "centre_eV": null, "lower_mark_eV": null, "upper_mark_eV": -2.7}, "Br 4p": {"electrons_per_atom": 5.6, "centre_eV": -1.09, "lower_mark_eV": -2.5, "upper_mark_eV": -0.3}}, "shares_within_0.3_eV_of_the_valence_band_top_percent": {"Br 4p": 86, "Bi 6s": 12, "Sr 4d": 2, "the rest": 1}, "shares_within_0.3_eV_of_the_conduction_band_bottom_percent": {"Bi 6p": 60, "Br 4p": 26, "Sr 4d": 2, "the rest": 11}, "shares_of_the_highest_filled_state_percent": {"Br 4p": 86, "Bi 6s": 12, "Sr 4d": 1, "the rest": 1}, "shares_of_the_lowest_empty_state_percent": {"Bi 6p": 61, "Br 4p": 25, "Sr 4d": 2, "the rest": 11}}, "ground_state": {"method": "r²SCAN+rVV10", "program": "our DFT code", "energy_above_hull_meV_per_atom": 38, "magnetic_order": "none"}, "notes_on_the_results": {"notes": ["Part of Bi 6p lies far down, among the s bands, which pull its lower mark down to −12.2 eV, and can pull its centre too, which comes out at −3.53 eV, so neither is given as a value.", "The highest energy at which Rb 4p holds most of the states is −8.88 eV, and the next band begins 6.00 eV above that."]}, "run_times": {"this_property": ["Our DFT code, r²SCAN+rVV10 single point with density of states, 2 runs (18 atoms, 48 k-points, 324-point k-mesh for the density of states): 19 to 71 s each on 16 vCPUs.", "Of these, the runs added for the analysis of the shells (methods run: r²SCAN+rVV10) used 5.1 vCPU-minutes.", "Of these, the runs added for the analysis of the band edges (methods run: r²SCAN+rVV10) used 19 vCPU-minutes.", "A calculation may also rest on runs that weren't added for it."]}}